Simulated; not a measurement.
{"formula": "MnSO3·3H2O", "space_group": "P2_1/c", "property": "dielectric response", "method": {"name": "r²SCAN+U+rVV10 (U = 1.7 eV on Mn) finite displacements for the vibrations and the Born charges, by forces and Berry phases, and HSE06 perturbation theory for the electronic permittivity, at 0 K, in its magnetic order", "program": "dft", "known_error": "In our tests of this method on magnetic insulators in which HSE06 gave a value, most of them with a U, the electronic permittivity was typically 5% from the measured one (12 crystals, whose mean errors reached 10%), and the static one typically 7% (15, many measured at room temperature, whose mean errors reached 21%), but no tested crystal was molecular or hydrogen-bonded or was made of layers or chains."}, "notes": ["Perturbation theory here doesn't take r²SCAN with spin, so the electronic permittivity is HSE06's, on the same structure.", "Harmonic stretches of bonds to H lie several per cent above the real ones.", "Any group that turns in the real crystal, and would add to the static permittivity, is held here in one orientation.", "The indices and the reflectance, at normal incidence, hold well below the gap and above the vibrations, and the polarisability is by Clausius and Mossotti's relation. A single permittivity is a mean over directions, and the single index and the reflectance follow from the mean electronic permittivity. The principal indices are listed lowest first, and the birefringence is their spread.", "Tensors have x along a and y in the plane of a and b, and a Born tensor is that of the atom at its site's listed position, with a row for each direction of the field. An element's sites are numbered in the structure's order.", "The listed frequencies are harmonic, at Γ and transverse, with each degenerate set given once. Stability away from Γ wasn't calculated.", "The remaining notes are on the crystal's structure and ground state.", "In our tests on oxides of divalent Mn or Ni, the gap in r²SCAN with a U was mostly too narrow, by up to 1.8 eV.", "r²SCAN+U+rVV10 can choose the wrong magnetic order, or give one to a crystal that really has none."], "structure": {"cell": {"a": 6.638, "b": 8.74, "c": 10.384, "beta": 123.69}, "sites": [["Mn", "4e", 0.2168, 0.2402, 0.1415], ["H", "4e", 0.2202, 0.5224, 0.4784], ["H", "4e", 0.3083, 0.6852, 0.7685], ["H", "4e", 0.3199, 0.6751, 0.1006], ["H", "4e", 0.4739, 0.5419, 0.8532], ["H", "4e", 0.4836, 0.0049, 0.131], ["H", "4e", 0.471, 0.6757, 0.0242], ["S", "4e", 0.0003, 0.5701, 0.1736], ["O", "4e", 0.0437, 0.6399, 0.3228], ["O", "4e", 0.0575, 0.7044, 0.1], ["O", "4e", 0.2134, 0.0398, 0.7321], ["O", "4e", 0.3125, 0.0343, 0.0763], ["O", "4e", 0.4669, 0.6542, 0.8585], ["O", "4e", 0.4832, 0.6601, 0.1226]], "relaxed_in": "r²SCAN+U+rVV10 (U = 1.7 eV on Mn)", "starting_structure": "a calculated one from the Materials Project"}, "values": {"static_permittivity": 5.98, "electronic_permittivity": 2.58, "ionic_permittivity": 3.4, "refractive_index": 1.61, "principal_refractive_indices": [1.588, 1.599, 1.633], "birefringence": 0.045, "reflectance_below_the_gap": 0.054, "electronic_polarisability_Å3_per_formula_unit": 10.3, "static_permittivity_tensor": [[5.77, 0, -0.87], [0, 6.08, 0], [-0.87, 0, 6.09]], "electronic_permittivity_tensor": [[2.59, 0, -0.07], [0, 2.56, 0], [-0.07, 0, 2.6]], "born_charges_e": [{"site": "Mn", "mean": 2.44, "tensor": [[2.43, -0.08, -0.08], [-0.03, 2.53, -0.17], [-0.14, -0.21, 2.36]]}, {"site": "H1", "mean": 0.66, "tensor": [[0.27, -0.04, -0.03], [-0.13, 0.56, -0.39], [0.11, -0.45, 1.14]]}, {"site": "H2", "mean": 0.59, "tensor": [[0.53, -0.21, 0.24], [-0.23, 0.59, -0.4], [0.19, -0.28, 0.64]]}, {"site": "H3", "mean": 0.63, "tensor": [[1.21, -0.06, -0.02], [0.07, 0.37, 0.02], [-0.08, 0.04, 0.31]]}, {"site": "H4", "mean": 0.63, "tensor": [[0.43, -0.04, -0.03], [-0.11, 1.09, -0.06], [-0.02, -0.03, 0.37]]}, {"site": "H5", "mean": 0.63, "tensor": [[0.87, -0.08, 0.49], [0.02, 0.29, -0.06], [0.45, -0.14, 0.71]]}, {"site": "H6", "mean": 0.67, "tensor": [[0.64, -0.01, -0.44], [-0.02, 0.38, 0.02], [-0.43, 0, 0.99]]}, {"site": "S", "mean": 2.34, "tensor": [[2.19, -0.34, -0.87], [-0.5, 2.52, -0.34], [-0.85, -0.35, 2.3]]}, {"site": "O1", "mean": -1.63, "tensor": [[-1.44, 0.61, 1.04], [0.45, -1.25, -0.37], [0.48, -0.42, -2.19]]}, {"site": "O2", "mean": -1.65, "tensor": [[-1.58, -0.58, 0.13], [-0.63, -1.71, 0.31], [0.5, 0.72, -1.67]]}, {"site": "O3", "mean": -1.56, "tensor": [[-1.72, -0.59, -0.43], [-1.07, -1.85, -0.32], [-0.23, -0.02, -1.1]]}, {"site": "O4", "mean": -1.22, "tensor": [[-1.11, 0.2, -0.17], [0.06, -1.13, -0.23], [-0.24, -0.19, -1.43]]}, {"site": "O5", "mean": -1.23, "tensor": [[-1.3, 0.05, 0.04], [0.11, -1.25, 0.26], [0.08, 0.17, -1.14]]}, {"site": "O6", "mean": -1.29, "tensor": [[-1.42, -0.01, 0.13], [-0.05, -1.15, -0.15], [0.18, -0.11, -1.29]]}], "infrared_active_frequencies_cm-1": [79, 99, 109, 122, 126, 132, 146, 151, 153, 157, 164, 165, 169, 171, 175, 189, 205, 220, 223, 225, 235, 265, 271, 271, 273, 276, 289, 309, 315, 352, 364, 389, 394, 453, 461, 490, 497, 571, 576, 612, 623, 644, 654, 674, 682, 695, 710, 734, 757, 770, 793, 820, 831, 841, 862, 872, 883, 908, 916, 948, 952, 985, 1011, 1615, 1622, 1629, 1636, 1656, 1669, 3273, 3290, 3305, 3311, 3366, 3370, 3385, 3403, 3405, 3419, 3453, 3459], "permittivity_that_each_adds": [0.0, 0.08, 0.01, 0.01, 0.04, 0.01, 0.01, 0.04, 0.1, 0.1, 0.13, 0.05, 0.07, 0.0, 0.16, 0.35, 0.01, 0.15, 0.35, 0.01, 0.0, 0.11, 0.12, 0.02, 0.29, 0.01, 0.11, 0.0, 0.03, 0.0, 0.0, 0.03, 0.03, 0.01, 0.0, 0.0, 0.02, 0.04, 0.07, 0.05, 0.02, 0.05, 0.0, 0.06, 0.04, 0.0, 0.0, 0.01, 0.06, 0.0, 0.01, 0.03, 0.04, 0.05, 0.02, 0.07, 0.02, 0.07, 0.04, 0.01, 0.04, 0.02, 0.01, 0.0, 0.0, 0.0, 0.0, 0.01, 0.0, 0.02, 0.0, 0.01, 0.01, 0.0, 0.0, 0.0, 0.01, 0.02, 0.0, 0.02, 0.01], "other_optical_frequencies_cm-1": [76, 78, 81, 92, 95, 100, 104, 123, 126, 133, 144, 148, 158, 169, 172, 179, 181, 187, 194, 212, 213, 229, 230, 235, 254, 261, 266, 271, 279, 291, 299, 299, 346, 346, 381, 393, 455, 461, 483, 490, 547, 549, 617, 622, 656, 665, 680, 689, 709, 712, 714, 743, 764, 773, 797, 822, 834, 859, 890, 926, 927, 957, 959, 979, 1056, 1063, 1628, 1628, 1637, 1643, 1657, 1662, 3206, 3207, 3329, 3345, 3368, 3371, 3386, 3388, 3392, 3409, 3454, 3460], "highest_polar_longitudinal_frequency_cm-1": 3518}, "measured": ["Measured on MnSO3(H2O)3 (gravegliaite, Pnma): refractive index 1.596 (single crystal, at 589 nm, middle principal value).", "Measured on MnSO3(H2O)3 (gravegliaite, Pnma): refractive index 1.59 (single crystal, at 589 nm, least principal value)."], "ground_state": {"method": "r²SCAN+U+rVV10", "program": "dft", "energy_above_hull_meV_per_atom": 28, "magnetic_order": "antiferromagnetic"}, "notes_on_the_results": {"notes": ["Light that passes straight through the layers has indices of 1.599 and 1.632, which differ by 0.033.", "For a field straight across the layers the static permittivity is 5.07. Of the 3.40 that the ions add to the mean permittivity, 0.35 comes from the vibration at 223 cm⁻¹ (kinetic energy 75% O and 22% Mn), 0.35 from that at 189 cm⁻¹ (49% O, 34% Mn and 15% S) and 0.29 from that at 273 cm⁻¹ (82% O and 12% Mn). The lowest vibration that adds 0.1 or more is at 164 cm⁻¹ (70% O, 15% S and 13% Mn), and adds 0.13. The polar vibrations' mean frequency, weighted by what each adds and taken over inverse squares, is 235 cm⁻¹. That leaves out those under 122 cm⁻¹, which together add only 0.09.", "The lowest optical vibration's kinetic energy is 76% O and 13% Mn, and the highest one's 95% H.", "The structure's symmetry forbids piezoelectricity.", "For comparison, the crystal was relaxed again and calculated wholly in PBEsol, with a U of 3.9 eV on Mn, without dispersion forces. Its volume there is 0.6% larger. Its gap on the k-mesh is then 4.96 eV. That gives a mean electronic permittivity of 2.81 and a static one of 6.65, with the lowest vibration at 81 cm⁻¹. That relaxation, and any run in PBEsol with phonons or Berry phases, count in this record's times, but not in its values."]}, "run_times": {"this_property": ["r²SCAN+U+rVV10 finite-difference Γ-point phonons with their ground state (56 atoms, 24 k-points, spin-polarised): 54 min on 16 vCPUs (Intel Xeon).", "r²SCAN+U+rVV10 single point with Berry-phase polarisation, 85 runs (56 atoms, 36 k-points, spin-polarised): 25 s to 1.9 min each on 16 vCPUs (Intel Xeon), summing to 58 min.", "HSE06 single point (56 atoms, 6 k-points, spin-polarised): 45 s on 16 vCPUs (Intel Xeon).", "HSE06 DFPT permittivity and Born charges with their ground state (56 atoms, 6 k-points, further k-points of its own for the field's response, spin-polarised): 5.1 min on 32 vCPUs (Intel Xeon).", "PBEsol+U single point (56 atoms, 24 k-points, spin-polarised): 24 s on 16 vCPUs (Intel Xeon).", "PBEsol+U relaxation, 2 runs (56 atoms, spin-polarised): 49 s (90 k-points, 2 steps) and 55 s (24 k-points, 10 steps) on 16 vCPUs (Intel Xeon).", "PBEsol+U single point with band energies, 2 runs (56 atoms, 90 k-points, spin-polarised): 67 s (bands at 20 k-points) and 88 s (bands at 56 k-points) on 16 vCPUs (Intel Xeon).", "PBEsol+U DFPT Γ-point phonons, permittivity and Born charges with their ground state (56 atoms, 24 k-points, further k-points of its own for the field's response, spin-polarised): 7.3 min on 16 vCPUs (Intel Xeon).", "Together these used 36 vCPU-hours."]}}